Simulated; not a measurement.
{"fragment": "F2", "formula": "F2", "face": "Ru(0001)", "about": "Part of a network of reactions for the thermal atomic layer deposition of Ru on itself. The slab was cut from the crystal at rev-vdW-DF2's lattice (a = 2.711, c = 4.276 Å), and is 6.4 Å thick, with its lowest 50% of atoms held. In rev-vdW-DF2's tests of this slab with Cl, CO and an adatom, a finer k-mesh than the energies' moved an energy of adsorption by up to 0.01 eV (0.5%), a wider cell (where the site was the same) by 0.01 eV (0.6%), and more held layers by 0.07 eV (3.3%), where the percentages are of those energies' mean size.", "method": "Plane-wave PAW DFT. rev-vdW-DF2 made the structures and vibrations, from starts that learned potentials proposed, and r²SCAN+rVV10, optB88-vdW and RPBE are single points on those structures. optB88-vdW is close kin to rev-vdW-DF2, so their agreement shows little, and RPBE has no dispersion, so it binds large fragments too weakly. A star marks what is adsorbed. Each fragment is alone in its cell on a clean face, where a film that grows is crowded and rough. Energies are electronic, with no zero-point energy unless they say so. The slab is Ru64, with its lowest 32 atoms held, in a cell of 1.02 nm² by 22.5 Å, with a dipole correction. Its k-mesh is 2×2 shifted for structures and 3×3 shifted for energies, which are extrapolated from a Gaussian smearing of 0.2 eV. Each energy had a search for lower electronic states. rev-vdW-DF2's also tested for a magnet, and the other methods have spin only where it found one. Free molecules and solids were relaxed in rev-vdW-DF2 too, in cells and meshes of their own, and each method has one cutoff for them and the slab. Atoms count as bonded within 1.22 times the sum of their covalent radii plus 0.1 Å, and hollows of different stacking aren't told apart. Wavenumbers are with the slab held still, so by the reduced mass the stretch of a bond to one of its atoms is too low, by up to about half where that atom is much the lighter.", "search": "The learned potential PET-MAD relaxed 40 starts, which were made by docking it at random sites. Another learned potential relaxed 48 more starts. DFT relaxed 3 of the proposed structures.", "known_errors": ["Against 9 binding energies of H, O and small molecules on Ru, Rh and Ir, derived from measurements, the mean absolute error was 0.33 eV (29% of the mean size) in rev-vdW-DF2, 0.49 (43%) in r²SCAN+rVV10, 0.33 (29%) in optB88-vdW and 0.29 (25%) in RPBE. In rev-vdW-DF2, all of them were too strong. RPBE's error is mostly that of NH₃ and two alkanes, which it binds too weakly or not at all. In rev-vdW-DF2, 7 differences between them of over 0.2 eV (0.61 on average) were 25% off, and 100% had the right sign. So rev-vdW-DF2 missed our pass mark (0.2 eV and 25%, with differences under 50% off and 85% right in sign). Trends between faces are barely tested. No measured case had a halogen, a precursor or a large ligand, or was on Mo or a compound.", "A random 75 early fragments were searched again, about three times as hard and from another seed. In rev-vdW-DF2 that found a state over 0.1 eV lower (3% of a mean formation energy) in 6 of them, by at most 0.8 eV. The larger ones among them had had about 50 to 65 starts on PET-MAD, where later ones have 112."], "first_starts_that_became_something_else_on_PET-MAD": {"2 F*": 40}, "outcome": "No minimum was found in which it stays whole. In rev-vdW-DF2 the lowest of its starts relaxed to 2 F*.", "run_times": ["a search for a fragment's poses with the learned potential PET-MAD (66 atoms): 112 s on 16 vCPUs (AMD EPYC).", "relaxations with a learned potential, and not DFT (66 atoms): 10 s on one shared H100.", "rev-vdW-DF2 relaxation of a slab, 4 runs (64 to 66 atoms): 29 to 231 s each on 16 vCPUs (AMD EPYC).", "rev-vdW-DF2 single point on a slab, with a search for lower electronic states, 2 runs (64 atoms): 16 to 310 s each on 16 vCPUs (AMD EPYC).", "r²SCAN+rVV10 single point on a slab, with a search for lower electronic states (64 atoms): 130 s on 16 vCPUs (AMD EPYC).", "optB88-vdW single point on a slab, with a search for lower electronic states (64 atoms): 32 s on 16 vCPUs (AMD EPYC).", "RPBE single point on a slab, with a search for lower electronic states (64 atoms): 24 s on 16 vCPUs (AMD EPYC)."]}